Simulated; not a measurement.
{"property": "formation energy and charge levels of a defect in a 2D semiconductor or insulator", "host": "monolayer MoS₂ (2H)", "formula": "MoS2", "defect": "Zn on a site of Mo beside an adatom of H", "symbol": "Zn_Mo–H_ad", "series": ["Atoms on a site of Mo, beside an adatom of H, in monolayer MoS₂, with what is put in changing", "Monolayers with Zn on the site of a cation beside H as an adatom, with the host changing"], "method": "Plane-wave PAW DFT in our DFT code, on a free-standing monolayer that repeats only in its plane, with no symmetry and no vibrations. r²SCAN+rVV10 made 111 rough relaxations in a cell of 48 sites at one k-point, from different sites, remade bonds, random moves and net spins, and from the lowest neutral shapes among 120 relaxations in a learned potential. The search had no starts from the learned potential PET-MAD. In 3,051 other cases its starts gave a neutral form over 0.1 eV (4% of a typical gap) below the other first starts' in 1.0%, and such a form of another defect in 2.4%. That test covered only neutral states. r²SCAN+rVV10 relaxed the lowest few at each charge in the main cell of 108 sites at Γ, and HSE06, which has no dispersion here, relaxed the lowest few of those, and each charge's shape at the next. r²SCAN+rVV10 also tried HSE06's lowest. rev-vdW-DF2 relaxed only r²SCAN+rVV10's lowest, or failing that HSE06's. Each of these three functionals has its own lattice, which is held. Forces were brought under 0.025 eV/Å. The charges from −2 to +2 were tried. The screened hybrid is a single point on HSE06's structure. It is r²SCAN with a share of exact exchange that follows the sheet's calculated screening, from 6% at short range to 100% at long range. Spin–orbit coupling is only in the values that name it, which are single points with any moment along the normal. Each listed charge's lowest state in the main cell was tested by our DFT code's search for lower electronic states. A charged cell is corrected to a lone defect by our own form of the dielectric-slab correction (after Komsa and others, Phys. Rev. X 4, 031044), with r²SCAN+rVV10's static polarisabilities and the far atoms' potentials.", "lab_check_and_known_error": "This kind missed its lab check for levels, sites and ionisation energies, and passed it for the type of doping. The levels were measured by tunnelling in Mo and W dichalcogenides on substrates, while these sheets are free, and are themselves uncertain by 0.1 to 0.35 eV. With spin–orbit shifts added, HSE06's one-electron levels missed 21 measured depths by 0.30 eV on average (14% of the gap, against a mark of 10%), mostly by being shallower, and ordered 87% of clearly different pairs rightly. Its charge transition levels missed 12 by 0.29 eV (15%), the screened hybrid's by 0.27 (14%), and both ordered only 55% rightly. HSE06 had the measured type of doping in 24 of 26 cases, and the site, shape or spin in 10 of 14, some of them measured on thicker crystals, and two hosts' ionisation energies missed by 3% on average. Before doubtful measurements were set aside those were 25 of 29, 10 of 15 and, for three hosts, 6%. No formation energy was checked against a measurement. In r²SCAN+rVV10, and mostly in Mo and W dichalcogenides, a cell about twice as large moved formation energies and levels by 0.02 eV on average (under 1% of the mean energy or gap), though a shallow carrier's can move by 0.2. In that functional VASP repeated 49 formation energies to 0.02 eV on average (0.7% of their mean size), and 99 levels to under 0.01 eV (0.3% of the gap). In 59 cases from across this kind, a search with three times the starts found an HSE06 state that was over 0.1 eV lower (4% of a typical gap) at 10 of 195 charges, by up to 0.85 eV, though at none in a Mo or W dichalcogenide.", "definitions": "A defect counts as named while its guests stay near their sites and no other atom leaves its own by most of a bond. Other defects of the same atoms, such as swaps, weren't searched in full. Charge transition levels are thermodynamic, between the lowest shapes and spins found at each charge, and include the weakly screened energy of charging a sheet in vacuum. Of the band gaps, only the screened hybrid's and G₀W₀'s have that energy too, so a level just beyond another method's edge (a negative depth) can be inside a free sheet's gap. The screened hybrid's depths can be a few tenths of an eV too large, as its gap is mostly wider than G₀W₀'s and lacks spin–orbit coupling. A substrate or a dielectric would narrow the gap, and make donors and acceptors shallower. A carrier spreads over the cell if its mean weight on the outer half of the atoms is over 60% of that on all. A charge that is only such a carrier isn't counted, and a method that doesn't hold a charge has no value for its levels. A defect that is positive at mid-gap acts as a donor, and one that is negative as an acceptor, while a neutral one may still be a deep trap. There two charges are given where a level lies within 0.1 eV, and a neutral defect's spread carrier counts as given up. The screening length is 2π times the in-plane polarisability. One-electron levels are Kohn–Sham eigenvalues above that method's valence band, aligned by the far atoms with no charge correction. They're among the ten bands on either side of the last filled one, less those that spread over the cell. Without spin or spin–orbit coupling each holds two electrons. HSE06's solid reservoirs have r²SCAN+rVV10's cells, which are scaled to its own minimum unless they hold layers, chains or molecules. In a limit that is rich in one of the host's elements, the monolayer sets the other's, and no further compound is considered. A method in which the monolayer is unstable against its elements has no such limits. Heights count from the bent sheet, and nearest atoms are in Å from the defect's middle, with z along the normal. Moments are Hirshfeld's. A small v is a vacancy.", "notes": ["Zn_Mo–H_ad(+1) has another spin within 0.05 eV in HSE06, so its spin is undecided.", "Zn_Mo–H_ad(0) has another spin within 0.05 eV in HSE06, so its spin is undecided.", "Zn_Mo–H_ad(-1) is counted, in r²SCAN+rVV10 and the runs that start from it, with a net spin of 0 μB.", "In HSE06 the level to the charge +2 lies well inside the valence band, and isn't listed."], "host_values": {"lattice_constants_Å": {"HSE06": [3.15], "r²SCAN+rVV10": [3.172], "rev-vdW-DF2": [3.17]}, "bonds_in_HSE06_Å": {"Mo–S": [2.39]}, "band_gap_eV": {"HSE06": 2.22, "screened hybrid": 2.75, "r²SCAN+rVV10": 1.77, "rev-vdW-DF2": 1.73, "r²SCAN+rVV10 with spin–orbit coupling": 1.73, "G₀W₀ from r²SCAN, on HSE06's structure": 2.49}, "valence_band_from_the_vacuum_eV": {"HSE06": -6.38, "screened hybrid": -6.66, "r²SCAN+rVV10": -6.16, "rev-vdW-DF2": -6.16, "r²SCAN+rVV10 with spin–orbit coupling": -6.12}, "static_screening_length_in_r²SCAN+rVV10_Å": 42.2, "formation_energy_eV_per_formula_unit": {"HSE06": -2.92, "r²SCAN+rVV10": -2.78, "rev-vdW-DF2": -2.68}}, "formation_energy_when_neutral_eV": {"from hcp Zn, H₂ gas and bcc Mo": {"HSE06": 5.26, "r²SCAN+rVV10": 4.88, "rev-vdW-DF2": 5.09}, "on the two limits": "They are lower bounds, since a guest's own compounds with the host's elements may form first, which can raise them by several eV.", "Mo-rich, with Zn from hcp Zn and H from H₂ gas": {"HSE06": 5.26, "r²SCAN+rVV10": 4.88, "rev-vdW-DF2": 5.09}, "S-rich, with Zn from hcp Zn and H from H₂ gas": {"HSE06": 2.34, "r²SCAN+rVV10": 2.11, "rev-vdW-DF2": 2.41}}, "energy_to_part_it_into_its_two_neutral_defects_eV": {"HSE06": 2.19, "r²SCAN+rVV10": 2.11, "rev-vdW-DF2": 1.98}, "charge_with_the_Fermi_level_at_mid_gap": {"HSE06": "0", "screened hybrid": "0", "r²SCAN+rVV10": "0", "rev-vdW-DF2": "0"}, "charges_stable_within_the_gap": {"HSE06": [1, 0, -1], "screened hybrid": [1, 0, -1, -2]}, "charge_transition_levels": [{"transition": "(+1/0)", "from_the_vacuum_eV": {"HSE06": -6.08, "screened hybrid": -6.07, "r²SCAN+rVV10": -6.06, "rev-vdW-DF2": -6.02, "r²SCAN+rVV10 with spin–orbit coupling": -6.05}, "above_the_valence_band_eV": {"HSE06": 0.3, "screened hybrid": 0.59, "r²SCAN+rVV10": 0.1, "rev-vdW-DF2": 0.14, "r²SCAN+rVV10 with spin–orbit coupling": 0.07}, "below_the_conduction_band_eV": {"HSE06": 1.93, "screened hybrid": 2.17, "r²SCAN+rVV10": 1.66, "rev-vdW-DF2": 1.58, "r²SCAN+rVV10 with spin–orbit coupling": 1.66}}, {"transition": "(0/-1)", "caution": "Some of these results are doubtful; see the notes after them.", "from_the_vacuum_eV": {"HSE06": -4.96, "screened hybrid": -4.96, "r²SCAN+rVV10": -4.99, "rev-vdW-DF2": -5.09, "r²SCAN+rVV10 with spin–orbit coupling": -4.99}, "above_the_valence_band_eV": {"HSE06": 1.42, "screened hybrid": 1.7, "r²SCAN+rVV10": 1.17, "rev-vdW-DF2": 1.07, "r²SCAN+rVV10 with spin–orbit coupling": 1.13}, "below_the_conduction_band_eV": {"HSE06": 0.8, "screened hybrid": 1.05, "r²SCAN+rVV10": 0.6, "rev-vdW-DF2": 0.66, "r²SCAN+rVV10 with spin–orbit coupling": 0.6}, "notes_on_the_results": {"caution": ["At the charge -1, r²SCAN+rVV10 has another shape or spin than HSE06, and rev-vdW-DF2 starts from that."]}}, {"transition": "(-1/-2)", "caution": "Some of these results are doubtful; see the notes after them.", "from_the_vacuum_eV": {"HSE06": -4.07, "screened hybrid": -4.07, "r²SCAN+rVV10": -4.09, "rev-vdW-DF2": -4.17, "r²SCAN+rVV10 with spin–orbit coupling": -4.09}, "above_the_valence_band_eV": {"HSE06": 2.31, "screened hybrid": 2.59, "r²SCAN+rVV10": 2.07, "rev-vdW-DF2": 1.99, "r²SCAN+rVV10 with spin–orbit coupling": 2.04}, "below_the_conduction_band_eV": {"HSE06": -0.09, "screened hybrid": 0.16, "r²SCAN+rVV10": -0.3, "rev-vdW-DF2": -0.26, "r²SCAN+rVV10 with spin–orbit coupling": -0.31}, "notes_on_the_results": {"caution": ["At the charge -1, r²SCAN+rVV10 has another shape or spin than HSE06, and rev-vdW-DF2 starts from that."]}}], "agreement_of_the_methods": "HSE06, r²SCAN+rVV10 and rev-vdW-DF2 agree on the sign of the formation energy from the elements, and span 0.38 eV, or 7% of the largest. HSE06, screened hybrid, r²SCAN+rVV10 and rev-vdW-DF2 agree on its charge at mid-gap. From the vacuum, the 4 functionals' (+1/0) levels span 0.06 eV, or 3% of HSE06's gap. From the vacuum, the 4 functionals' (0/-1) levels span 0.13 eV, or 6% of HSE06's gap. From the vacuum, the 4 functionals' (-1/-2) levels span 0.10 eV, or 5% of HSE06's gap.", "states": [{"charge": 1, "method": "HSE06", "net_spin_μB": 2, "structure": "One Zn lies 0.34 Å along the normal and 0.30 Å sideways from a site of Mo, with 5 S at 2.31, 2.37 (×2) and 2.51 (×2) Å and 4 Mo at 2.99 (×2) and 3.29 (×2) Å. From it, that site's other neighbours are 1 S at 3.03 Å. One H lies 1.16 Å beyond the sheet's outer plane of atoms, leaning from its nearest atom, with 1 S at 1.35 Å. The Zn and the H are 4.37 Å apart.", "largest_moments_μB": ["Mo 0.43", "Mo 0.43", "Mo 0.36", "Mo 0.36", "S 0.12", "S 0.05"], "Bader_charges_e": ["Zn +0.92", "H +0.04"], "one_electron_levels_in_the_gap_eV": {"HSE06": ["0.12 (×2): up, filled, 64% on Mo, 34% on S", "0.93: up, empty, 60% on Mo, 36% on S", "1.98: up, empty, 76% on Mo, 23% on S", "0.95: down, empty, 56% on Mo, 40% on S", "1.17: down, empty, 65% on Mo, 33% on S", "1.38: down, empty, 66% on Mo, 30% on S"], "r²SCAN+rVV10 with spin–orbit coupling": ["0.08: filled", "0.14: filled", "0.49 (×2): empty", "0.68: empty", "0.81: empty", "1.51: empty"]}, "charge_correction_eV": 0.77, "nearest_atoms": ["Zn 1.33 0.76 -0.36", "H -1.33 -0.76 2.76", "S -0.59 -0.34 1.71", "S -0.49 -0.28 -1.34", "S 2.70 -0.34 1.43", "S 1.04 2.69 -1.71", "S 2.85 -0.45 -1.71", "S 1.05 2.51 1.43", "S -3.73 -0.30 1.62", "S -2.12 -3.08 1.62", "Mo 4.29 0.53 -0.09", "Mo 2.61 3.45 -0.09", "Mo -2.17 0.62 0.10", "Mo -0.55 -2.19 0.10", "Mo -0.55 3.45 -0.03", "Mo 2.71 -2.20 -0.04", "S 4.19 2.42 -1.61", "S -2.08 2.49 1.57", "S 1.11 -3.05 1.57"], "next_states_found": [{"higher_by_eV": {"HSE06": 0.02}, "net_spin_μB": 0, "structure": "One Zn lies 0.32 Å along the normal and 0.31 Å sideways from a site of Mo, with 5 S at 2.31, 2.37 (×2) and 2.50 (×2) Å and 4 Mo at 2.98 (×2) and 3.29 (×2) Å. From it, that site's other neighbours are 1 S at 3.02 Å. One H lies 1.16 Å beyond the sheet's outer plane of atoms, leaning from its nearest atom, with 1 S at 1.35 Å. The Zn and the H are 4.37 Å apart. Its moments are opposed (a broken-symmetry state), so this isn't a true gap between multiplets."}, {"higher_by_eV": {"HSE06": 0.16}, "net_spin_μB": 2, "structure": "One Zn lies 0.41 Å along the normal and 0.30 Å sideways from a site of Mo, with 5 S at 2.30, 2.35 (×2) and 2.55 (×2) Å and 4 Mo at 3.00 (×2) and 3.29 (×2) Å. From it, that site's other neighbours are 1 S at 3.35 Å. One H lies 1.75 Å along the normal and 0.79 Å sideways from a site of Mo, with 1 S at 1.35 Å. The Zn and the H are 2.44 Å apart."}]}, {"charge": 0, "method": "HSE06", "net_spin_μB": 3, "structure": "One Zn lies 0.36 Å along the normal and 0.30 Å sideways from a site of Mo, with 5 S at 2.33, 2.35 (×2) and 2.50 (×2) Å and 4 Mo at 2.99 (×2) and 3.27 (×2) Å. From it, that site's other neighbours are 1 S at 3.05 Å. One H lies 1.14 Å beyond the sheet's outer plane of atoms, leaning from its nearest atom, with 1 S at 1.35 Å. The Zn and the H are 4.40 Å apart.", "largest_moments_μB": ["Mo 0.50", "Mo 0.50", "Mo 0.37", "Mo 0.37", "Mo 0.31", "Mo 0.31", "S 0.12"], "Bader_charges_e": ["Zn +0.93", "H +0.02"], "one_electron_levels_in_the_gap_eV": {"HSE06": ["0.23 (×2): up, filled, 60% on Mo, 38% on S", "0.37: up, filled, 60% on Mo, 35% on S", "1.98: up, empty, 75% on Mo, 24% on S", "0.05: down, filled, 83% on S, 10% on Mo, 7% on Zn", "1.29: down, empty, 59% on Mo, 37% on S", "1.42: down, empty, 63% on Mo, 35% on S", "1.62: down, empty, 65% on Mo, 31% on S"], "r²SCAN+rVV10 with spin–orbit coupling": ["0.09: filled", "0.20: filled", "0.26: filled", "0.36: filled", "0.80: empty", "0.90: empty", "1.05: empty", "1.54: empty"]}, "nearest_atoms": ["Zn 1.34 0.77 -0.39", "H -1.34 -0.77 2.74", "S -0.59 -0.34 1.70", "S -0.51 -0.29 -1.33", "S 1.07 2.48 1.42", "S 2.68 -0.31 1.42", "S 1.05 2.68 -1.72", "S 2.85 -0.43 -1.72", "S -3.74 -0.30 1.62", "S -2.13 -3.08 1.63", "Mo 4.31 0.58 -0.10", "Mo 2.66 3.44 -0.10", "Mo -2.18 0.60 0.09", "Mo -0.57 -2.19 0.10", "Mo -0.52 3.44 -0.04", "Mo 2.72 -2.17 -0.04", "S -2.06 2.49 1.56", "S 1.12 -3.02 1.56", "S 4.23 2.44 -1.62"], "next_states_found": [{"higher_by_eV": {"HSE06": 0.03}, "net_spin_μB": 1, "structure": "One Zn lies 0.37 Å along the normal and 0.29 Å sideways from a site of Mo, with 5 S at 2.33, 2.35 (×2) and 2.50 (×2) Å and 4 Mo at 3.00 (×2), 3.26 and 3.28 Å. From it, that site's other neighbours are 1 S at 3.05 Å. One H lies 1.14 Å beyond the sheet's outer plane of atoms, leaning from its nearest atom, with 1 S at 1.35 Å. The Zn and the H are 4.39 Å apart. Its moments are opposed (a broken-symmetry state), so this isn't a true gap between multiplets."}, {"higher_by_eV": {"HSE06": 0.1}, "net_spin_μB": 3, "structure": "One Zn lies 0.44 Å along the normal and 0.30 Å sideways from a site of Mo, with 5 S at 2.33 (×3) and 2.54 (×2) Å and 4 Mo at 3.00 (×2) and 3.28 (×2) Å. From it, that site's other neighbours are 1 S at 3.37 Å. One H lies 1.69 Å along the normal and 0.79 Å sideways from a site of Mo, with 1 S at 1.36 Å. The Zn and the H are 2.43 Å apart."}]}, {"charge": -1, "method": "HSE06", "net_spin_μB": 2, "structure": "One Zn lies 0.42 Å along the normal and 0.33 Å sideways from a site of Mo, with 5 S at 2.33 (×2), 2.35 and 2.51 (×2) Å and 4 Mo at 2.95 (×2) and 3.28 (×2) Å. From it, that site's other neighbours are 1 S at 3.12 Å. One H lies 1.12 Å beyond the sheet's outer plane of atoms, leaning from its nearest atom, with 1 S at 1.35 Å. The Zn and the H are 4.47 Å apart.", "largest_moments_μB": ["Mo 0.55", "Mo 0.55", "Mo 0.15", "Mo 0.15", "S 0.10", "S 0.10", "Mo 0.07"], "Bader_charges_e": ["Zn +0.94", "H +0.00"], "one_electron_levels_in_the_gap_eV": {"HSE06": ["0.02: up, filled, 78% on S, 16% on Mo, 7% on Zn", "0.39: up, filled, 59% on Mo, 40% on S", "0.45: up, filled, 57% on Mo, 39% on S", "0.69: up, filled, 59% on Mo, 36% on S", "0.16: down, filled, 82% on S, 11% on Mo, 7% on Zn", "0.81: down, filled, 57% on Mo, 39% on S", "1.59 (×2): down, empty, 63% on Mo, 34% on S"], "r²SCAN+rVV10 with spin–orbit coupling": ["0.16 (×2): filled", "0.46 (×2): filled", "0.69 (×2): filled", "1.07 (×2): empty"]}, "charge_correction_eV": 0.74, "nearest_atoms": ["Zn 1.36 0.79 -0.46", "H -1.36 -0.79 2.71", "S -0.59 -0.34 1.69", "S -0.53 -0.30 -1.34", "S 1.05 2.46 1.38", "S 2.65 -0.32 1.38", "S 2.85 -0.46 -1.75", "S 1.03 2.70 -1.75", "S -3.75 -0.31 1.63", "S -2.14 -3.09 1.63", "Mo 4.29 0.63 -0.11", "Mo 2.68 3.40 -0.11", "Mo -2.20 0.59 0.09", "Mo -0.59 -2.20 0.09", "Mo -0.50 3.45 -0.05", "Mo 2.74 -2.16 -0.05", "S -2.04 2.48 1.55", "S 1.13 -3.01 1.55", "S 4.26 2.46 -1.64"], "next_states_found": [{"higher_by_eV": {"HSE06": 0.09}, "net_spin_μB": 2, "structure": "One Zn lies 0.47 Å along the normal and 0.36 Å sideways from a site of Mo, with 5 S at 2.31 (×2), 2.35 and 2.53 (×2) Å and 4 Mo at 2.94 (×2) and 3.28 (×2) Å. From it, that site's other neighbours are 1 S at 3.43 Å. One H lies 1.66 Å along the normal and 0.80 Å sideways from a site of Mo, with 1 S at 1.36 Å. The Zn and the H are 2.46 Å apart."}, {"higher_by_eV": {"HSE06": 0.09}, "net_spin_μB": 0, "structure": "One Zn lies 0.47 Å along the normal and 0.34 Å sideways from a site of Mo, with 5 S at 2.32 (×2), 2.35 and 2.54 (×2) Å and 4 Mo at 2.95 (×2) and 3.28 (×2) Å. From it, that site's other neighbours are 1 S at 3.43 Å. One H lies 1.66 Å along the normal and 0.80 Å sideways from a site of Mo, with 1 S at 1.36 Å. The Zn and the H are 2.46 Å apart. Its moments are opposed (a broken-symmetry state), so this isn't a true gap between multiplets."}]}, {"charge": -2, "method": "HSE06", "net_spin_μB": 1, "structure": "One Zn lies 0.33 Å along the normal and 0.30 Å sideways from a site of Mo, with 5 S at 2.32, 2.36 (×2) and 2.48 (×2) Å and 4 Mo at 2.99 (×2) and 3.29 (×2) Å. From it, that site's other neighbours are 1 S at 2.96 Å. One H lies 1.09 Å beyond the sheet's outer plane of atoms, leaning from its nearest atom, with 1 S at 1.35 Å. The Zn and the H are 4.32 Å apart.", "largest_moments_μB": ["Mo 0.35", "Mo 0.35", "Mo 0.13", "Mo 0.12", "Mo -0.10", "Mo -0.10"], "Bader_charges_e": ["Zn +0.95", "H -0.02"], "one_electron_levels_in_the_gap_eV": {"HSE06": ["0.22: up, filled, 83% on S, 11% on Mo, 7% on Zn", "0.77 (×2): up, filled, 57% on Mo, 40% on S", "0.93: up, filled, 63% on Mo, 33% on S", "0.31: down, filled, 83% on S, 10% on Mo, 7% on Zn", "0.91 (×2): down, filled, 60% on Mo, 37% on S", "1.76: down, empty, 61% on Mo, 35% on S"], "r²SCAN+rVV10 with spin–orbit coupling": ["0.30: filled", "0.37: filled", "0.72: filled", "0.78: filled", "0.85: filled", "0.88 (×2): filled", "1.26: empty"]}, "charge_correction_eV": 3.03, "nearest_atoms": ["Zn 1.33 0.77 -0.36", "H -1.33 -0.77 2.67", "S -0.55 -0.32 1.66", "S -0.48 -0.28 -1.37", "S 2.68 -0.33 1.41", "S 1.05 2.48 1.41", "S 1.02 2.68 -1.70", "S 2.83 -0.45 -1.71", "S -2.11 -3.07 1.60", "S -3.71 -0.30 1.60", "Mo 4.30 0.54 -0.09", "Mo 2.62 3.45 -0.08", "Mo -2.17 0.64 0.07", "Mo -0.53 -2.20 0.07", "Mo -0.57 3.44 -0.04", "Mo 2.69 -2.21 -0.04", "S 1.11 -3.05 1.55", "S -2.08 2.49 1.56", "S 4.19 2.42 -1.60"], "next_states_found": [{"higher_by_eV": {"HSE06": 0.14}, "net_spin_μB": 1, "structure": "One Zn lies 0.44 Å along the normal and 0.35 Å sideways from a site of Mo, with 5 S at 2.31 (×2), 2.35, 2.49 and 2.54 Å and 4 Mo at 2.94, 2.97, 3.28 and 3.30 Å. From it, that site's other neighbours are 1 S at 3.36 Å. One H lies 1.63 Å along the normal and 0.76 Å sideways from a site of Mo, with 1 S at 1.37 Å. The Zn and the H are 2.38 Å apart."}]}], "lowest_neutral_shapes_of_the_search": [{"method": "r²SCAN+rVV10, roughly, in the small cell", "above_the_lowest_eV": 0.0, "net_spin_μB": 3, "structure": "One Zn lies 0.38 Å along the normal and 0.31 Å sideways from a site of Mo, with 5 S at 2.32, 2.34 (×2) and 2.49 (×2) Å and 4 Mo at 2.98 (×2) and 3.28 (×2) Å. From it, that site's other neighbours are 1 S at 3.08 Å. One H lies 1.15 Å beyond the sheet's outer plane of atoms, leaning from its nearest atom, with 1 S at 1.35 Å. The Zn and the H are 4.43 Å apart."}, {"method": "r²SCAN+rVV10, roughly, in the small cell", "above_the_lowest_eV": 0.05, "net_spin_μB": 3, "structure": "One Zn lies 0.42 Å along the normal and 0.32 Å sideways from a site of Mo, with 5 S at 2.32 (×3), 2.50 and 2.55 Å and 4 Mo at 2.98 (×2), 3.27 and 3.29 Å. From it, that site's other neighbours are 1 S at 3.39 Å. One H lies 1.71 Å along the normal and 0.81 Å sideways from a site of Mo, with 1 S at 1.36 Å. The Zn and the H are 2.45 Å apart."}], "run_times": ["r²SCAN+rVV10 single point in our DFT code (48 atoms): 16 s on 4 vCPUs (AMD EPYC).", "r²SCAN+rVV10 rough relaxations of the search, up to eight in turn, in our DFT code, 19 runs (49 atoms): 109 to 950 s each on 4 vCPUs (AMD EPYC 9755).", "relaxations with a learned potential, and not DFT (49 atoms): 3 s on one shared H100.", "r²SCAN+rVV10 single point in our DFT code, 7 runs (108 to 109 atoms): 28 to 146 s each on 16 vCPUs (AMD EPYC, AMD EPYC 9755, Intel Xeon 6975P-C).", "r²SCAN+rVV10 relaxation in our DFT code, 16 runs (109 atoms): 140 to 808 s each on 16 vCPUs (AMD EPYC 9755, Intel Xeon 6975P-C, Intel Xeon Platinum 8488C).", "HSE06 single point in our DFT code (108 atoms): 13 s on one H200.", "HSE06 relaxation in our DFT code, 18 runs (109 atoms): 14 to 30 s each on one H100.", "HSE06 search for a lower electronic state in our DFT code, 6 runs (109 atoms): 39 to 55 s each on one H100.", "r²SCAN+rVV10 search for a lower electronic state in our DFT code, 7 runs (109 atoms): 354 to 2,302 s each on 16 vCPUs (AMD EPYC 9755, Intel Xeon 6975P-C).", "screened hybrid single point in our DFT code (108 atoms): 24 s on one H200.", "screened hybrid single point with a search for a lower electronic state in our DFT code, 5 runs (109 atoms): 93 to 129 s each on one H100.", "rev-vdW-DF2 single point in our DFT code (108 atoms): 30 s on 16 vCPUs (AMD EPYC).", "rev-vdW-DF2 relaxation with a search for a lower electronic state in our DFT code, 5 runs (109 atoms): 332 to 521 s each on 16 vCPUs (AMD EPYC 9755).", "r²SCAN+rVV10 spin–orbit single point in our DFT code (108 atoms): 11 s on one H200.", "r²SCAN+rVV10 spin–orbit single point with a search for a lower electronic state in our DFT code, 5 runs (109 atoms): 36 to 44 s each on one H100."]}